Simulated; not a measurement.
{"formula": "K2LiVSe4", "space_group": "Fddd", "property": "spin–orbit splittings at the band edges", "method": {"name": "r²SCAN with spin–orbit coupling", "program": "dft", "known_error": "In our tests on 11 semiconductors with no atom heavier than tellurium, r²SCAN's split-off energies were typically 5% under the measured ones (in Carrier and Wei, arXiv:cond-mat/0403409), while its gaps are usually too narrow, and its spin splittings have had only one test against measurement (Sakano et al., arXiv:1205.3005)."}, "notes": ["The bands, and so the gap, were made self-consistent with spin–orbit coupling, with no atom moved.", "The crystal has an inversion, which with time reversal keeps every level twofold, so no band's spins are split.", "Coordinates of k are in the reciprocal axes of the conventional cell.", "The remaining notes are on the crystal's structure and ground state.", "The gap in r²SCAN+rVV10 is typically 20 to 30% too narrow, by our tests."], "values": {"r²SCAN_gap_without_the_coupling_eV": 1.33, "r²SCAN_gap_with_the_coupling_eV": 1.33, "valence_top_at": "zone-boundary point k = (0, 0, 1)", "conduction_bottom_at": "Γ", "valence_spin_splitting_meV": 0, "valence_spin_splitting_coefficient_α_eV_Å": 0, "conduction_spin_splitting_meV": 0, "conduction_spin_splitting_coefficient_α_eV_Å": 0}, "structure": {"origin_choice": 2, "cell": {"a": 6.006, "b": 13.003, "c": 22.859}, "sites": [["K", "16g", 0.125, 0.125, 0.4444], ["Li", "8a", 0.125, 0.125, 0.125], ["V", "8b", 0.125, 0.125, 0.625], ["Se", "32h", 0.0937, 0.2734, 0.9324]], "relaxed_in": "r²SCAN+rVV10", "starting_structure": "a calculated one, made by putting other elements into a structure from the Materials Project or the Crystallography Open Database and relaxing it with the learned potential PET-OMat"}, "ground_state": {"method": "r²SCAN+rVV10", "program": "dft", "energy_above_hull_meV_per_atom": 0, "magnetic_order": "none"}, "notes_on_the_results": {"notes": ["Without the coupling, neither edge is a threefold level that lies clear of the other bands, so no split-off energy is given."]}, "run_times": {"this_property": ["r²SCAN single point, 2 runs (16 atoms): 16 s (20 k-points) and 36 s (96 k-points) on 4 vCPUs (Intel Xeon).", "r²SCAN single point with band energies (16 atoms, 20 k-points, bands at 42 k-points): 10 s on 16 vCPUs (Intel Xeon).", "r²SCAN single point with band energies (16 atoms, 20 k-points, bands at 16 k-points): 24 s on 4 vCPUs (Intel Xeon).", "r²SCAN+SOC single point with band energies (16 atoms, 20 k-points, with a search for the band edges over many further k-points): 23 s on 16 vCPUs (Intel Xeon).", "Together these used 14 vCPU-minutes."]}}